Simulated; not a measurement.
{"formula": "Mg8CuZn4", "space_group": "I4/m", "property": "Bader charges", "method": {"name": "r²SCAN, with Bader's analysis of the density", "program": "our DFT code", "known_error": "In our tests on over 100 crystals, our DFT code's and VASP's mean charges of an element differed by 0.01 e in the median, and by about 0.3 e at most, in perchlorates, where our DFT code's match a calculation with all the electrons."}, "notes": ["Sites are numbered by element in the order of the structure's list, and are given only where an element's atoms differ by 0.05 e or more.", "A Bader charge is not an oxidation state: in a salt it's usually smaller, and in an alloy it also counts how the atoms share the space.", "Our own script averages the atoms' charges, and gives any maximum of the density on a bond between two like atoms of a non-metal or metalloid to those atoms.", "Electrons between the atoms, as in an electride, count as an atom's unless the density has a maximum there."], "caution": "The crystal's structure or ground state is in some doubt; see the notes after the results.", "structure": {"cell": {"a": 12.376, "c": 3.169}, "sites": [["Mg", "8h", 0.061, 0.3549, 0], ["Mg", "8h", 0.1468, 0.7828, 0], ["Cu", "2a", 0, 0, 0], ["Zn", "8h", 0.3413, 0.5308, 0]], "relaxed_in": "r²SCAN", "starting_structure": "a calculated one from the Alexandria database"}, "values": {"mean_charges_e": {"Mg": 0.73, "Cu": -0.28, "Zn": -1.38}, "charges_of_unlike_sites_e": {"Mg1": 0.47, "Mg2": 0.98}, "mean_basin_volumes_Å3": {"Mg": 15.0, "Cu": 14.4, "Zn": 27.2}}, "ground_state": {"method": "r²SCAN", "program": "our DFT code", "energy_above_hull_meV_per_atom": 90, "magnetic_order": "none"}, "notes_on_the_results": {"notes": ["The remaining notes are on the crystal's structure and ground state.", "The crystal's relaxation moved far from the starting structure."]}, "run_times": {"this_property": ["Our DFT code, r²SCAN single point with Bader charges (13 atoms, 625 k-points): 13 s on 16 vCPUs (AMD EPYC)."]}}